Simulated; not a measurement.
{"material": "monolayer GaTe on In(101)", "family": "contacts to monolayer semiconductors", "design": {"channel": "GaTe", "contact": "In", "face": null}, "system": "monolayer GaTe on In(101)", "channel": "GaTe", "contact": "In", "contact_structure": "body-centred tetragonal", "contact_face": "(101)", "method": "One unstrained sheet on a slab of the contact, relaxed in r²SCAN+rVV10 by our DFT code, with 0.1 eV of Gaussian smearing, from a structure that the learned potential PET-MAD had chosen and relaxed. The free sheet's HSE06 band edges, with spin–orbit shifts from r²SCAN in VASP, are placed by the electrostatic potential at the sheet's innermost atoms. The values are the cells' weighted mean.", "check_against_measurements": {"summary": "Against published spectra of 18 monolayers on clean conductors (such as those of Bruix et al.), hole barriers were 0.20 eV off (root mean square, and 0.64 at worst), and the change from one channel to another 0.13 eV off, while three monolayer transistors' electron barriers (Xing et al. and Liu et al.) were 0.16 to 0.63 eV under the calculated ones. The change from one contact to another is much less sure: in those spectra it was 0.23 eV off, no better than predicting no change (0.20), and in devices, mostly of thicker flakes that were calculated as one sheet, it was 0.34 eV off against 0.42, a gain that rests on one laboratory's series, with only 5 of 14 large calculated changes measured at half their size or more. One more measured contact gave no result, as its relaxation didn't settle. A later comparison, with one spectrum each of MoSSe, WSSe, PtTe₂, phosphorene, arsenene and PbI₂ (such as that of Sakano et al.), was worse: their hole barriers were 0.38 eV off (0.73 for phosphorene), and a change of channel 0.41 eV, against 0.73 for predicting none. Beyond those, only the dichalcogenides of Mo and W, PtSe₂, InSe and GaSe were compared. The other properties, the metallic compounds and most of the other contacts weren't.", "properties": {"electron barrier": {"bar": "missed, with an error of 0.23 eV in a change of contact in spectra, against 0.20 for predicting no change, though it met the bar in devices and, over all the spectra, for a change of channel", "least_change_taken_as_resolved": "0.45 eV"}, "hole barrier": {"bar": "missed, with an error of 0.23 eV in a change of contact in spectra, against 0.20 for predicting no change, though it met the bar in devices and, over all the spectra, for a change of channel", "least_change_taken_as_resolved": "0.45 eV"}}, "failed": {"a barrier's change between two contacts, against spectra": "an error in a change of 0.23 eV, against a bar of 0.40 and 0.20 for predicting no change, though it beat that against devices"}}, "limits": "This is an ideal, clean and static contact to an undoped sheet, unlike a metal that is evaporated straight onto one. The free sheet's edges are moved rigidly, which leaves out the contact's screening of the gap and the mixing of their states. Barriers read from transistors can be far lower. Only pure Fe, Co and Ni have spin, and no charge density wave is looked for, though a contact's free top layer can relax into one. The sheet can shift one thin slab's work function by up to about 0.3 eV.", "definitions": "The electron barrier is the sheet's conduction edge less the Fermi level, and the hole barrier the Fermi level less its valence edge. The spacing is between the two facing planes of atoms. The work of separation parts the two without letting either relax.", "free_sheet": {"structure": "GaSe type", "lattice_A": [4.064, 4.064], "ionisation_energy_eV": 5.626, "electron_affinity_eV": 3.504}, "values": {"electron_barrier_eV": 0.415, "hole_barrier_eV": 1.708, "work_function_of_slab_underside_eV": 3.901, "vacuum_level_change_on_adding_sheet_eV": 0.033, "rigid_work_of_separation_J_per_m2": 0.337, "spacing_between_outer_planes_A": 3.413}, "cells": [{"contact_thickness": "4 planes", "contact_strains": [0.0227, -0.0199], "area_A2": 200.23, "weight": 0.5, "values": {"electron_barrier_eV": 0.407, "hole_barrier_eV": 1.715, "work_function_of_slab_underside_eV": 3.888, "vacuum_level_change_on_adding_sheet_eV": 0.031, "rigid_work_of_separation_J_per_m2": 0.348, "spacing_between_outer_planes_A": 3.426}, "largest_force_eV_per_A": 0.012, "structure_from_learned_potential": {"cell_A": [[-12.192, -7.039, 0.0], [4.064, -14.078, 0.0], [0.0, 0.0, 30.502]], "symbols": ["Ga", "Ga", "Te", "Te", "Ga", "Ga", "Te", "Te", "Ga", "Ga", "Te", "Te", "Ga", "Ga", "Te", "Te", "Ga", "Ga", "Te", "Te", "Ga", "Ga", "Te", "Te", "Ga", "Ga", "Te", "Te", "Ga", "Ga", "Te", "Te", "Ga", "Ga", "Te", "Te", "Ga", "Ga", "Te", "Te", "Ga", "Ga", "Te", "Te", "Ga", "Ga", "Te", "Te", "Ga", "Ga", "Te", "Te", "Ga", "Ga", "Te", "Te", "In", "In", "In", "In", "In", "In", "In", "In", "In", "In", "In", "In", "In", "In", "In", "In", "In", "In", "In", "In", "In", "In", "In", "In", "In", "In", "In", "In", "In", "In", "In", "In", "In", "In", "In", "In", "In", "In", "In", "In", "In", "In", "In", "In", "In", "In", "In", "In", "In", "In", "In", "In", "In", "In", "In", "In", "In", "In", "In", "In", "In", "In", "In", "In", "In", "In", "In", "In", "In", "In", "In", "In", "In", "In", "In", "In", "In", "In", "In", "In", "In", "In", "In", "In"], "positions_A": [[-16.032, -23.372, 22.228], [-16.031, -23.371, 19.797], [-16.034, -21.028, 23.498], [-16.03, -21.029, 18.5], [-18.064, -19.854, 22.227], [-18.069, -19.858, 19.796], [-18.064, -17.509, 23.498], [-18.066, -17.507, 18.51], [-20.097, -16.333, 22.234], [-20.094, -16.333, 19.806], [-20.096, -13.988, 23.501], [-20.094, -13.988, 18.517], [-14.002, -19.855, 22.234], [-14.017, -19.854, 19.806], [-14.002, -17.509, 23.5], [-14.005, -17.513, 18.515], [-16.033, -16.333, 22.233], [-16.039, -16.334, 19.805], [-16.033, -13.988, 23.502], [-16.03, -13.991, 18.507], [-18.064, -12.814, 22.234], [-18.057, -12.816, 19.805], [-18.066, -10.468, 23.499], [-18.057, -10.472, 18.511], [-9.938, -19.855, 22.235], [-9.94, -19.853, 19.808], [-9.935, -17.507, 23.498], [-9.94, -17.514, 18.518], [-11.97, -16.335, 22.235], [-11.975, -16.341, 19.807], [-11.967, -13.988, 23.5], [-11.966, -13.994, 18.513], [-14.001, -12.816, 22.235], [-14.001, -12.829, 19.806], [-14.0, -10.47, 23.502], [-13.996, -10.472, 18.529], [-16.032, -9.297, 22.236], [-16.036, -9.301, 19.809], [-16.033, -6.95, 23.501], [-16.033, -6.953, 18.532], [-7.905, -16.334, 22.228], [-7.9, -16.334, 19.797], [-7.903, -13.989, 23.496], [-7.903, -13.991, 18.497], [-9.936, -12.814, 22.231], [-9.932, -12.827, 19.802], [-9.936, -10.47, 23.501], [-9.933, -10.47, 18.522], [-11.968, -9.296, 22.235], [-11.966, -9.303, 19.809], [-11.968, -6.95, 23.501], [-11.966, -6.953, 18.536], [-9.937, -5.775, 22.235], [-9.927, -5.769, 19.807], [-9.936, -3.428, 23.497], [-9.935, -3.435, 18.503], [-7.111, -18.075, 15.078], [-9.246, -15.394, 15.06], [-3.813, -17.748, 15.07], [-5.949, -15.06, 15.074], [-8.081, -12.363, 15.076], [-10.204, -9.684, 15.101], [-2.65, -14.735, 15.081], [-4.782, -12.04, 15.075], [-6.913, -9.35, 15.078], [-9.043, -6.671, 15.083], [0.634, -14.398, 15.107], [-1.491, -11.716, 15.078], [-3.62, -9.028, 15.05], [-5.753, -6.352, 15.053], [1.792, -11.376, 15.081], [-0.34, -8.695, 15.051], [-2.465, -6.016, 15.053], [-4.585, -3.344, 15.074], [0.823, -5.671, 15.066], [-1.299, -2.995, 15.093], [-0.141, 0.032, 15.114], [-5.377, -18.788, 12.346], [-7.505, -16.107, 12.346], [-6.151, -4.376, 12.346], [-4.216, -15.772, 12.346], [-6.344, -13.09, 12.346], [-8.473, -10.409, 12.346], [-0.926, -15.436, 12.346], [-3.054, -12.755, 12.346], [-5.183, -10.074, 12.346], [-7.312, -7.392, 12.346], [-1.7, -1.024, 12.346], [0.235, -12.42, 12.346], [-1.893, -9.738, 12.346], [-4.022, -7.057, 12.346], [-8.666, -19.123, 12.346], [1.396, -9.403, 12.346], [-0.732, -6.722, 12.346], [-2.861, -4.04, 12.346], [-9.634, -13.425, 12.346], [0.429, -3.705, 12.346], [-10.602, -7.727, 12.346], [-7.85, -5.399, 9.71], [-5.915, -16.795, 9.71], [-4.561, -5.064, 9.71], [-2.626, -16.46, 9.71], [-4.754, -13.779, 9.71], [-6.883, -11.097, 9.71], [-3.4, -2.047, 9.71], [-1.464, -13.443, 9.71], [-3.593, -10.762, 9.71], [-5.722, -8.081, 9.71], [-0.11, -1.712, 9.71], [1.825, -13.108, 9.71], [-0.303, -10.427, 9.71], [-2.432, -7.745, 9.71], [-7.076, -19.812, 9.71], [-9.205, -17.13, 9.71], [0.858, -7.41, 9.71], [-1.271, -4.729, 9.71], [-8.044, -14.114, 9.71], [-10.173, -11.432, 9.71], [-9.012, -8.416, 9.71], [-6.261, -6.088, 7.0], [-4.325, -17.484, 7.0], [-2.971, -5.752, 7.0], [-5.1, -3.071, 7.0], [-3.164, -14.467, 7.0], [-5.293, -11.786, 7.0], [-1.81, -2.736, 7.0], [0.126, -14.132, 7.0], [-2.003, -11.45, 7.0], [-4.132, -8.769, 7.0], [-10.712, -9.439, 7.0], [3.415, -13.797, 7.0], [1.287, -11.115, 7.0], [-0.842, -8.434, 7.0], [-9.55, -6.423, 7.0], [-7.615, -17.819, 7.0], [-9.744, -15.138, 7.0], [0.319, -5.417, 7.0], [-6.454, -14.802, 7.0], [-8.583, -12.121, 7.0], [-7.422, -9.104, 7.0]]}, "structure_after_dft": {"cell_A": [[-12.192, -7.039, 0.0], [4.064, -14.078, 0.0], [0.0, 0.0, 30.502]], "symbols": ["Ga", "Ga", "Te", "Te", "Ga", "Ga", "Te", "Te", "Ga", "Ga", "Te", "Te", "Ga", "Ga", "Te", "Te", "Ga", "Ga", "Te", "Te", "Ga", "Ga", "Te", "Te", "Ga", "Ga", "Te", "Te", "Ga", "Ga", "Te", "Te", "Ga", "Ga", "Te", "Te", "Ga", "Ga", "Te", "Te", "Ga", "Ga", "Te", "Te", "Ga", "Ga", "Te", "Te", "Ga", "Ga", "Te", "Te", "Ga", "Ga", "Te", "Te", "In", "In", "In", "In", "In", "In", "In", "In", "In", "In", "In", "In", "In", "In", "In", "In", "In", "In", "In", "In", "In", "In", "In", "In", "In", "In", "In", "In", "In", "In", "In", "In", "In", "In", "In", "In", "In", "In", "In", "In", "In", "In", "In", "In", "In", "In", "In", "In", "In", "In", "In", "In", "In", "In", "In", "In", "In", "In", "In", "In", "In", "In", "In", "In", "In", "In", "In", "In", "In", "In", "In", "In", "In", "In", "In", "In", "In", "In", "In", "In", "In", "In", "In", "In"], "positions_A": [[-16.035, -23.372, 22.169], [-16.033, -23.368, 19.738], [-16.038, -21.028, 23.436], [-16.035, -21.024, 18.456], [-18.069, -19.856, 22.17], [-18.069, -19.854, 19.738], [-18.067, -17.513, 23.438], [-18.065, -17.51, 18.455], [-20.097, -16.341, 22.174], [-20.087, -16.339, 19.744], [-20.096, -13.994, 23.435], [-20.092, -13.996, 18.464], [-14.008, -19.853, 22.176], [-14.019, -19.846, 19.746], [-14.006, -17.509, 23.438], [-14.007, -17.505, 18.464], [-16.038, -16.338, 22.173], [-16.041, -16.335, 19.742], [-16.038, -13.993, 23.437], [-16.036, -13.993, 18.457], [-18.067, -12.819, 22.172], [-18.06, -12.819, 19.741], [-18.071, -10.472, 23.434], [-18.065, -10.472, 18.464], [-9.938, -19.855, 22.182], [-9.938, -19.848, 19.754], [-9.936, -17.508, 23.436], [-9.938, -17.508, 18.474], [-11.972, -16.34, 22.176], [-11.976, -16.338, 19.745], [-11.972, -13.994, 23.438], [-11.971, -13.994, 18.463], [-14.006, -12.825, 22.176], [-14.005, -12.835, 19.746], [-14.006, -10.476, 23.435], [-14.001, -10.476, 18.488], [-16.038, -9.3, 22.179], [-16.042, -9.302, 19.75], [-16.038, -6.951, 23.434], [-16.036, -6.949, 18.491], [-7.903, -16.337, 22.172], [-7.896, -16.332, 19.74], [-7.905, -13.993, 23.437], [-7.903, -13.992, 18.453], [-9.938, -12.826, 22.174], [-9.933, -12.834, 19.743], [-9.936, -10.479, 23.435], [-9.934, -10.477, 18.479], [-11.97, -9.305, 22.182], [-11.963, -9.31, 19.755], [-11.967, -6.954, 23.433], [-11.966, -6.955, 18.498], [-9.933, -5.779, 22.176], [-9.918, -5.772, 19.746], [-9.935, -3.432, 23.434], [-9.933, -3.434, 18.46], [-7.189, -18.028, 15.036], [-9.281, -15.365, 15.03], [-3.836, -17.728, 15.033], [-5.955, -15.05, 15.042], [-8.081, -12.331, 15.039], [-10.209, -9.626, 15.058], [-2.612, -14.777, 15.042], [-4.779, -12.05, 15.043], [-6.943, -9.303, 15.045], [-9.112, -6.603, 15.041], [0.665, -14.435, 15.06], [-1.494, -11.759, 15.047], [-3.636, -9.029, 15.035], [-5.774, -6.317, 15.032], [1.742, -11.379, 15.047], [-0.357, -8.698, 15.034], [-2.44, -6.009, 15.034], [-4.538, -3.361, 15.045], [0.835, -5.637, 15.04], [-1.255, -2.984, 15.058], [-0.175, 0.061, 15.062], [-5.377, -18.788, 12.365], [-7.505, -16.107, 12.365], [-6.151, -4.376, 12.365], [-4.216, -15.772, 12.365], [-6.344, -13.09, 12.365], [-8.473, -10.409, 12.365], [-0.926, -15.436, 12.365], [-3.054, -12.755, 12.365], [-5.183, -10.074, 12.365], [-7.312, -7.392, 12.365], [-1.7, -1.024, 12.365], [0.235, -12.42, 12.365], [-1.893, -9.738, 12.365], [-4.022, -7.057, 12.365], [-8.666, -19.123, 12.365], [1.396, -9.403, 12.365], [-0.732, -6.722, 12.365], [-2.861, -4.04, 12.365], [-9.634, -13.425, 12.365], [0.429, -3.705, 12.365], [-10.602, -7.727, 12.365], [-7.85, -5.399, 9.765], [-5.915, -16.795, 9.765], [-4.561, -5.064, 9.765], [-2.626, -16.46, 9.765], [-4.754, -13.779, 9.765], [-6.883, -11.097, 9.765], [-3.4, -2.047, 9.765], [-1.464, -13.443, 9.765], [-3.593, -10.762, 9.765], [-5.722, -8.081, 9.765], [-0.11, -1.712, 9.765], [1.825, -13.108, 9.765], [-0.303, -10.427, 9.765], [-2.432, -7.745, 9.765], [-7.076, -19.812, 9.765], [-9.205, -17.13, 9.765], [0.858, -7.41, 9.765], [-1.271, -4.729, 9.765], [-8.044, -14.114, 9.765], [-10.173, -11.432, 9.765], [-9.012, -8.416, 9.765], [-6.261, -6.088, 7.111], [-4.325, -17.484, 7.111], [-2.971, -5.752, 7.111], [-5.1, -3.071, 7.111], [-3.164, -14.467, 7.111], [-5.293, -11.786, 7.111], [-1.81, -2.736, 7.111], [0.126, -14.132, 7.111], [-2.003, -11.45, 7.111], [-4.132, -8.769, 7.111], [-10.712, -9.439, 7.111], [3.415, -13.797, 7.111], [1.287, -11.115, 7.111], [-0.842, -8.434, 7.111], [-9.55, -6.423, 7.111], [-7.615, -17.819, 7.111], [-9.744, -15.138, 7.111], [0.319, -5.417, 7.111], [-6.454, -14.802, 7.111], [-8.583, -12.121, 7.111], [-7.422, -9.104, 7.111]]}}, {"contact_thickness": "5 planes", "contact_strains": [0.0227, -0.0199], "area_A2": 200.23, "weight": 0.5, "values": {"electron_barrier_eV": 0.422, "hole_barrier_eV": 1.7, "work_function_of_slab_underside_eV": 3.914, "vacuum_level_change_on_adding_sheet_eV": 0.035, "rigid_work_of_separation_J_per_m2": 0.326, "spacing_between_outer_planes_A": 3.4}, "largest_force_eV_per_A": 0.006, "structure_from_learned_potential": {"cell_A": [[-12.192, -7.039, 0.0], [4.064, -14.078, 0.0], [0.0, 0.0, 33.222]], "symbols": ["Ga", "Ga", "Te", "Te", "Ga", "Ga", "Te", "Te", "Ga", "Ga", "Te", "Te", "Ga", "Ga", "Te", "Te", "Ga", "Ga", "Te", "Te", "Ga", "Ga", "Te", "Te", "Ga", "Ga", "Te", "Te", "Ga", "Ga", "Te", "Te", "Ga", "Ga", "Te", "Te", "Ga", "Ga", "Te", "Te", "Ga", "Ga", "Te", "Te", "Ga", "Ga", "Te", "Te", "Ga", "Ga", "Te", "Te", "Ga", "Ga", "Te", "Te", "In", "In", "In", "In", "In", "In", "In", "In", "In", "In", "In", "In", "In", "In", "In", "In", "In", "In", "In", "In", "In", "In", "In", "In", "In", "In", "In", "In", "In", "In", "In", "In", "In", "In", "In", "In", "In", "In", "In", "In", "In", "In", "In", "In", "In", "In", "In", "In", "In", "In", "In", "In", "In", "In", "In", "In", "In", "In", "In", "In", "In", "In", "In", "In", "In", "In", "In", "In", "In", "In", "In", "In", "In", "In", "In", "In", "In", "In", "In", "In", "In", "In", "In", "In", "In", "In", "In", "In", "In", "In", "In", "In", "In", "In", "In", "In", "In", "In", "In", "In", "In", "In", "In", "In", "In"], "positions_A": [[-5.942, -19.545, 24.954], [-5.933, -19.54, 22.528], [-5.94, -17.197, 26.213], [-5.94, -17.208, 21.218], [-7.973, -16.027, 24.943], [-7.968, -16.035, 22.513], [-7.971, -13.683, 26.214], [-7.97, -13.683, 21.224], [-10.004, -12.508, 24.952], [-10.0, -12.524, 22.525], [-10.004, -10.164, 26.222], [-10.001, -10.163, 21.257], [-3.909, -16.027, 24.941], [-3.91, -16.029, 22.511], [-3.911, -13.683, 26.214], [-3.91, -13.683, 21.22], [-5.941, -12.506, 24.947], [-5.944, -12.511, 22.519], [-5.94, -10.163, 26.219], [-5.942, -10.159, 21.235], [-7.973, -8.988, 24.956], [-7.966, -8.987, 22.532], [-7.972, -6.64, 26.219], [-7.97, -6.645, 21.244], [0.154, -16.029, 24.955], [0.145, -16.033, 22.53], [0.152, -13.682, 26.219], [0.152, -13.688, 21.249], [-1.879, -12.508, 24.951], [-1.893, -12.509, 22.524], [-1.878, -10.162, 26.218], [-1.881, -10.168, 21.231], [-3.91, -8.987, 24.952], [-3.91, -8.989, 22.524], [-3.909, -6.642, 26.221], [-3.904, -6.644, 21.231], [-5.94, -5.468, 24.955], [-5.932, -5.468, 22.527], [-5.944, -3.121, 26.218], [-5.935, -3.13, 21.226], [2.185, -12.509, 24.955], [2.179, -12.509, 22.53], [2.189, -10.16, 26.215], [2.183, -10.172, 21.235], [0.153, -8.989, 24.953], [0.149, -9.0, 22.525], [0.157, -6.643, 26.219], [0.159, -6.648, 21.237], [-1.876, -5.47, 24.956], [-1.875, -5.482, 22.53], [-1.878, -3.124, 26.222], [-1.873, -3.128, 21.255], [0.155, -1.951, 24.958], [0.155, -1.955, 22.535], [0.155, 0.397, 26.221], [0.155, 0.391, 21.26], [-7.112, -18.058, 17.785], [-9.245, -15.377, 17.772], [-3.809, -17.73, 17.78], [-5.948, -15.043, 17.783], [-8.069, -12.352, 17.799], [-10.195, -9.679, 17.831], [-2.642, -14.724, 17.794], [-4.776, -12.024, 17.788], [-6.907, -9.339, 17.802], [-9.037, -6.657, 17.799], [0.647, -14.396, 17.815], [-1.479, -11.71, 17.783], [-3.615, -9.022, 17.761], [-5.745, -6.344, 17.778], [1.798, -11.368, 17.785], [-0.334, -8.688, 17.754], [-2.454, -6.017, 17.771], [-4.573, -3.342, 17.788], [0.833, -5.668, 17.789], [-1.289, -2.995, 17.817], [-0.13, 0.039, 17.832], [-5.377, -18.788, 15.055], [-7.505, -16.107, 15.055], [-6.151, -4.376, 15.055], [-4.216, -15.772, 15.055], [-6.344, -13.09, 15.055], [-8.473, -10.409, 15.055], [-0.926, -15.436, 15.055], [-3.054, -12.755, 15.055], [-5.183, -10.074, 15.055], [-7.312, -7.392, 15.055], [-1.7, -1.024, 15.055], [0.235, -12.42, 15.055], [-1.893, -9.738, 15.055], [-4.022, -7.057, 15.055], [-8.666, -19.123, 15.055], [1.396, -9.403, 15.055], [-0.732, -6.722, 15.055], [-2.861, -4.04, 15.055], [-9.634, -13.425, 15.055], [0.429, -3.705, 15.055], [-10.602, -7.727, 15.055], [-7.85, -5.399, 12.383], [-5.915, -16.795, 12.383], [-4.561, -5.064, 12.383], [-2.626, -16.46, 12.383], [-4.754, -13.779, 12.383], [-6.883, -11.097, 12.383], [-3.4, -2.047, 12.383], [-1.464, -13.443, 12.383], [-3.593, -10.762, 12.383], [-5.722, -8.081, 12.383], [-0.11, -1.712, 12.383], [1.825, -13.108, 12.383], [-0.303, -10.427, 12.383], [-2.432, -7.745, 12.383], [-7.076, -19.812, 12.383], [-9.205, -17.13, 12.383], [0.858, -7.41, 12.383], [-1.271, -4.729, 12.383], [-8.044, -14.114, 12.383], [-10.173, -11.432, 12.383], [-9.012, -8.416, 12.383], [-6.261, -6.088, 9.723], [-4.325, -17.484, 9.723], [-2.971, -5.752, 9.723], [-5.1, -3.071, 9.723], [-3.164, -14.467, 9.723], [-5.293, -11.786, 9.723], [-1.81, -2.736, 9.723], [0.126, -14.132, 9.723], [-2.003, -11.45, 9.723], [-4.132, -8.769, 9.723], [-10.712, -9.439, 9.723], [3.415, -13.797, 9.723], [1.287, -11.115, 9.723], [-0.842, -8.434, 9.723], [-9.55, -6.423, 9.723], [-7.615, -17.819, 9.723], [-9.744, -15.138, 9.723], [0.319, -5.417, 9.723], [-6.454, -14.802, 9.723], [-8.583, -12.121, 9.723], [-7.422, -9.104, 9.723], [-4.671, -6.776, 7.0], [-6.799, -4.095, 7.0], [-1.381, -6.441, 7.0], [-3.51, -3.759, 7.0], [-1.574, -15.156, 7.0], [-3.703, -12.474, 7.0], [-0.22, -3.424, 7.0], [1.715, -14.82, 7.0], [-0.413, -12.139, 7.0], [-2.542, -9.458, 7.0], [-9.122, -10.128, 7.0], [-11.25, -7.446, 7.0], [2.876, -11.804, 7.0], [0.748, -9.122, 7.0], [-7.96, -7.111, 7.0], [-6.025, -18.507, 7.0], [-8.154, -15.826, 7.0], [-10.283, -13.144, 7.0], [-4.864, -15.491, 7.0], [-6.993, -12.809, 7.0], [-5.832, -9.793, 7.0]]}, "structure_after_dft": {"cell_A": [[-12.192, -7.039, 0.0], [4.064, -14.078, 0.0], [0.0, 0.0, 33.222]], "symbols": ["Ga", "Ga", "Te", "Te", "Ga", "Ga", "Te", "Te", "Ga", "Ga", "Te", "Te", "Ga", "Ga", "Te", "Te", "Ga", "Ga", "Te", "Te", "Ga", "Ga", "Te", "Te", "Ga", "Ga", "Te", "Te", "Ga", "Ga", "Te", "Te", "Ga", "Ga", "Te", "Te", "Ga", "Ga", "Te", "Te", "Ga", "Ga", "Te", "Te", "Ga", "Ga", "Te", "Te", "Ga", "Ga", "Te", "Te", "Ga", "Ga", "Te", "Te", "In", "In", "In", "In", "In", "In", "In", "In", "In", "In", "In", "In", "In", "In", "In", "In", "In", "In", "In", "In", "In", "In", "In", "In", "In", "In", "In", "In", "In", "In", "In", "In", "In", "In", "In", "In", "In", "In", "In", "In", "In", "In", "In", "In", "In", "In", "In", "In", "In", "In", "In", "In", "In", "In", "In", "In", "In", "In", "In", "In", "In", "In", "In", "In", "In", "In", "In", "In", "In", "In", "In", "In", "In", "In", "In", "In", "In", "In", "In", "In", "In", "In", "In", "In", "In", "In", "In", "In", "In", "In", "In", "In", "In", "In", "In", "In", "In", "In", "In", "In", "In", "In", "In", "In", "In"], "positions_A": [[-5.936, -19.548, 24.856], [-5.929, -19.539, 22.424], [-5.939, -17.203, 26.115], [-5.94, -17.204, 21.129], [-7.972, -16.035, 24.85], [-7.97, -16.036, 22.416], [-7.973, -13.689, 26.112], [-7.973, -13.687, 21.134], [-10.006, -12.519, 24.854], [-10.005, -12.53, 22.423], [-10.003, -10.17, 26.111], [-10.004, -10.167, 21.167], [-3.91, -16.029, 24.849], [-3.91, -16.025, 22.415], [-3.913, -13.684, 26.113], [-3.911, -13.683, 21.125], [-5.943, -12.514, 24.848], [-5.941, -12.515, 22.415], [-5.94, -10.169, 26.112], [-5.94, -10.165, 21.139], [-7.97, -8.992, 24.856], [-7.96, -8.989, 22.425], [-7.969, -6.646, 26.114], [-7.969, -6.646, 21.146], [0.149, -16.029, 24.855], [0.139, -16.026, 22.423], [0.149, -13.682, 26.112], [0.149, -13.68, 21.147], [-1.884, -12.51, 24.85], [-1.894, -12.502, 22.416], [-1.88, -10.166, 26.114], [-1.882, -10.162, 21.127], [-3.91, -8.991, 24.851], [-3.907, -8.988, 22.417], [-3.911, -6.647, 26.116], [-3.911, -6.646, 21.13], [-5.939, -5.469, 24.853], [-5.932, -5.466, 22.419], [-5.944, -3.124, 26.116], [-5.943, -3.126, 21.13], [2.184, -12.511, 24.856], [2.176, -12.501, 22.424], [2.186, -10.165, 26.114], [2.183, -10.164, 21.136], [0.152, -8.996, 24.852], [0.147, -8.998, 22.418], [0.152, -6.65, 26.114], [0.151, -6.648, 21.138], [-1.88, -5.476, 24.855], [-1.882, -5.483, 22.422], [-1.882, -3.127, 26.113], [-1.88, -3.126, 21.159], [0.154, -1.955, 24.862], [0.151, -1.954, 22.433], [0.156, 0.395, 26.112], [0.154, 0.395, 21.166], [-7.077, -18.085, 17.742], [-9.193, -15.406, 17.735], [-3.765, -17.762, 17.738], [-5.895, -15.07, 17.73], [-8.0, -12.376, 17.74], [-10.128, -9.695, 17.758], [-2.579, -14.773, 17.735], [-4.715, -12.058, 17.741], [-6.865, -9.353, 17.747], [-9.013, -6.676, 17.749], [0.714, -14.445, 17.744], [-1.431, -11.751, 17.736], [-3.576, -9.04, 17.737], [-5.704, -6.356, 17.741], [1.839, -11.407, 17.741], [-0.284, -8.716, 17.734], [-2.376, -6.038, 17.736], [-4.494, -3.378, 17.738], [0.919, -5.686, 17.738], [-1.196, -3.028, 17.75], [-0.088, 0.004, 17.755], [-5.377, -18.788, 15.048], [-7.505, -16.107, 15.048], [-6.151, -4.376, 15.048], [-4.216, -15.772, 15.048], [-6.344, -13.09, 15.048], [-8.473, -10.409, 15.048], [-0.926, -15.436, 15.048], [-3.054, -12.755, 15.048], [-5.183, -10.074, 15.048], [-7.312, -7.392, 15.048], [-1.7, -1.024, 15.048], [0.235, -12.42, 15.048], [-1.893, -9.738, 15.048], [-4.022, -7.057, 15.048], [-8.666, -19.123, 15.048], [1.396, -9.403, 15.048], [-0.732, -6.722, 15.048], [-2.861, -4.04, 15.048], [-9.634, -13.425, 15.048], [0.429, -3.705, 15.048], [-10.602, -7.727, 15.048], [-7.85, -5.399, 12.438], [-5.915, -16.795, 12.438], [-4.561, -5.064, 12.438], [-2.626, -16.46, 12.438], [-4.754, -13.779, 12.438], [-6.883, -11.097, 12.438], [-3.4, -2.047, 12.438], [-1.464, -13.443, 12.438], [-3.593, -10.762, 12.438], [-5.722, -8.081, 12.438], [-0.11, -1.712, 12.438], [1.825, -13.108, 12.438], [-0.303, -10.427, 12.438], [-2.432, -7.745, 12.438], [-7.076, -19.812, 12.438], [-9.205, -17.13, 12.438], [0.858, -7.41, 12.438], [-1.271, -4.729, 12.438], [-8.044, -14.114, 12.438], [-10.173, -11.432, 12.438], [-9.012, -8.416, 12.438], [-6.261, -6.088, 9.836], [-4.325, -17.484, 9.836], [-2.971, -5.752, 9.836], [-5.1, -3.071, 9.836], [-3.164, -14.467, 9.836], [-5.293, -11.786, 9.836], [-1.81, -2.736, 9.836], [0.126, -14.132, 9.836], [-2.003, -11.45, 9.836], [-4.132, -8.769, 9.836], [-10.712, -9.439, 9.836], [3.415, -13.797, 9.836], [1.287, -11.115, 9.836], [-0.842, -8.434, 9.836], [-9.55, -6.423, 9.836], [-7.615, -17.819, 9.836], [-9.744, -15.138, 9.836], [0.319, -5.417, 9.836], [-6.454, -14.802, 9.836], [-8.583, -12.121, 9.836], [-7.422, -9.104, 9.836], [-4.671, -6.776, 7.164], [-6.799, -4.095, 7.164], [-1.381, -6.441, 7.164], [-3.51, -3.759, 7.164], [-1.574, -15.156, 7.164], [-3.703, -12.474, 7.164], [-0.22, -3.424, 7.164], [1.715, -14.82, 7.164], [-0.413, -12.139, 7.164], [-2.542, -9.458, 7.164], [-9.122, -10.128, 7.164], [-11.25, -7.446, 7.164], [2.876, -11.804, 7.164], [0.748, -9.122, 7.164], [-7.96, -7.111, 7.164], [-6.025, -18.507, 7.164], [-8.154, -15.826, 7.164], [-10.283, -13.144, 7.164], [-4.864, -15.491, 7.164], [-6.993, -12.809, 7.164], [-5.832, -9.793, 7.164]]}}], "run_times": ["starting structure from the learned potential PET-MAD, 2 runs (140 to 161 atoms): 42 to 44 s each on 16 vCPUs (AMD EPYC).", "r²SCAN+rVV10 relaxation in our DFT code, 2 runs (140 to 161 atoms): 975 to 2,025 s each on 60 vCPUs (AMD EPYC).", "r²SCAN+rVV10 single point in our DFT code, 2 runs (140 to 161 atoms): 274 to 376 s each on 60 vCPUs (AMD EPYC).", "r²SCAN+rVV10 single points on the whole and its two parts in our DFT code, 2 runs (140 to 161 atoms): 383 to 450 s each on 60 vCPUs (AMD EPYC)."]}